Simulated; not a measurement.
{"series": "Crystals of Ga with 3 ligands bound by 1 Cl, 1 ligand bound by 1 P", "what_changes": "the ligands, or the crystal's form", "about": "These values are gathered from the members' own records, and the series may have further members that aren't given here. A pair of members is compared in the methods that have both. The methods disagree on it if two put it in opposite orders, each by more than any stated margin, and it's otherwise too close to tell if one is within that margin. Signs are counted likewise. A percentage is null where the mean size is within the margin. Agreement between methods doesn't show that they're right.", "quantities": [{"quantity": "the static energy of sublimation, in kJ/mol", "methods_and_checks": ["Plane-wave PAW DFT in VASP 6.6.1, at 520 eV, without spin–orbit coupling. rev-vdW-DF2 relaxed the crystal, with its cell and in its starting symmetry unless a mode at Γ proved clearly unstable, and the free molecule. r²SCAN-D4, r²SCAN+rVV10 and, in all but the dearest crystals, PBE0-D4 are single points on those structures. The compound is taken to stay this crystal and to evaporate whole: melting, other crystal forms, the loss of a ligand and decomposition weren't calculated, so a value doesn't show that it can be sublimed. In a check against measurements, rev-vdW-DF2 met our marks for enthalpies and temperatures, but missed our mark for changes between like compounds. They're mostly halides, carbonyls, cyclopentadienyls and β-diketonates, with no amide or alkoxide. Some vibrations, single points and gases' shapes were redone after its first scores. On 69 measured crystals the enthalpy's mean error was 13% in rev-vdW-DF2, 13% in r²SCAN-D4, 19% in r²SCAN+rVV10 and 11% in PBE0-D4, with biases of +8%, +3%, +17% and +3%. Part of that is the measurements', as two of one compound differ by 13% on average, in the 39 that have several. In rev-vdW-DF2 the change between 92 like pairs was off by 14 kJ/mol (81% of its mean size), with the right sign in 40 of the 53 changes of 10 kJ/mol or more. On 29, the kelvins at which a measured pressure is reached were off by 8%, 12%, 8% and 12%, in that order of methods, and the pressures by a mean 1.0, 1.6, 1.0 and 1.7 powers of ten. For the 16 metal-organics, hypothetical packings included, log10 of the calculated pressure over the measured one averaged +1.2, +1.9, +0.1 and +2.4, and 9 M(acac)3's entropies of sublimation were 12 to 20% too high, which r²SCAN+rVV10's high enthalpies offset. Hypothetical packings were off by 24% in 25 enthalpies and 15% in 6 temperatures, in rev-vdW-DF2. The worst temperature, ZrBr4's, was off by -44%."], "members": [{"member": "Ga(PMe3)Cl3 (PMe3 is CP(C)C) in P2_1/m, hypothetical, packed as its analogue in COD 7031945", "rev-vdW-DF2": 120.8, "r²SCAN-D4": 116.0, "r²SCAN+rVV10": 123.1, "PBE0-D4": 123.2}, {"member": "Ga(PEt3)Cl3 (PEt3 is CCP(CC)CC) in P2_1/c, COD 4318452", "rev-vdW-DF2": 124.1, "r²SCAN-D4": 116.0, "r²SCAN+rVV10": 125.0, "PBE0-D4": 119.6}], "agreement": {"margin": 2.0, "all methods": {"on_each_member's_sign": {"agree": 2, "disagree": 0}, "on_each_pair's_order": {"agree": 0, "disagree": 1}}, "r²SCAN-D4 against rev-vdW-DF2": {"on_each_member's_sign": {"agree": 2, "disagree": 0}, "on_each_pair's_order": {"agree": 0, "disagree": 0, "too_close_to_tell": 1}, "mean_difference": -6.45, "mean_absolute_difference_as_percent_of_the_mean_size": 5.3, "mean_absolute_difference_in_changes_between_members_as_percent_of_their_mean_size": 100.0}, "r²SCAN+rVV10 against rev-vdW-DF2": {"on_each_member's_sign": {"agree": 2, "disagree": 0}, "on_each_pair's_order": {"agree": 0, "disagree": 0, "too_close_to_tell": 1}, "mean_difference": 1.6, "mean_absolute_difference_as_percent_of_the_mean_size": 1.3, "mean_absolute_difference_in_changes_between_members_as_percent_of_their_mean_size": 42.4}, "PBE0-D4 against rev-vdW-DF2": {"on_each_member's_sign": {"agree": 2, "disagree": 0}, "on_each_pair's_order": {"agree": 0, "disagree": 1}, "mean_difference": -1.05, "mean_absolute_difference_as_percent_of_the_mean_size": 2.8, "mean_absolute_difference_in_changes_between_members_as_percent_of_their_mean_size": 209.1}}}]}